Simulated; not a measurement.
{"formula": "Fe2TaSn", "space_group": "Fm-3m", "property": "magnetic moments under pressure", "method": {"name": "r²SCAN, from cells of slightly less and more volume with the shape and atoms relaxed, at 0 K", "program": "dft", "known_error": "In our tests of r²SCAN on three strongly magnetic metals, the net moment's fall with pressure was within 12% of the measured one in two of them, but three times too small in YFe₂, and in 29 crystals whose d ln m/d ln V was 1 or more, another meta-GGA found no magnetic order in half, and typically differed by a factor of two in the rest."}, "notes": ["The values leave out spin–orbit coupling.", "The remaining notes are on the crystal's structure and ground state.", "r²SCAN puts the magnetic metals Cr, Fe and Co too low in energy beside many of their compounds, so one that has been made can seem unstable, most of all where that element is among its competing phases. r²SCAN puts grey tin, the reference for Sn, about 0.1 eV per atom too far below white tin, the metal (against the real difference in Mehl et al., arXiv:2010.07168). So a metal's formation energy can be about 0.1 eV too high for each Sn atom, as our fit to measured intermetallics also finds, with a wide scatter. That changes its energy above the hull only where elemental Sn is a competing phase.", "r²SCAN can give a metal moments that are too large, or that the real one lacks, and can choose the wrong order."], "caution": "The crystal's structure or ground state is in some doubt; see the notes after the results.", "values": {"log_moment_slope_with_log_volume": 2.1, "hydrostatic_bulk_modulus_GPa": 167}, "structure": {"cell": {"a": 6.17}, "sites": [["Fe", "8c", 0.25, 0.25, 0.25], ["Ta", "4a", 0, 0, 0], ["Sn", "4b", 0.5, 0.5, 0.5]], "relaxed_in": "r²SCAN", "starting_structure": "a calculated one from the Alexandria database"}, "ground_state": {"method": "r²SCAN", "program": "dft", "energy_above_hull_meV_per_atom": 51, "magnetic_order": "antiferromagnetic"}, "notes_on_the_results": {"notes": ["With 2% less and more volume (steps of 0.02 in ln V), and the shape and atoms relaxed, in the same magnetic order, the pressure changes by +3.51 and −3.16 GPa, which is a bulk modulus of 167 GPa.", "The integral of the spin density's size, which is 1.10 μB per atom, changes by −4.19% when squeezed and by +4.22% when stretched, so d ln m/d ln V is 2.10.", "The remaining notes are on the crystal's structure and ground state.", "In its magnetic order, a distortion strains the crystal by up to 1.9%, which is averaged out in the structure that is given."]}, "run_times": {"this_property": ["r²SCAN relaxation in a fixed cell, 5 runs (8 atoms, 720 k-points, spin-polarised, 1 step): 8 to 24 s each on 16 vCPUs, summing to 87 s."]}}